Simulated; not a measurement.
{"formula": "Ag5NpS5", "space_group": "C2/m", "property": "relaxed structure and formation energy", "method": {"name": "r²SCAN", "program": "dft", "known_error": "On compounds of Pa to Cm in our tests, with or without rVV10, it missed over 50 measured formation enthalpies by 0.07 to 0.08 eV per atom and 147 volumes by 2.2% on average."}, "notes": ["The values with spin–orbit coupling rest on a further run, with no atom moved and the spins started along c. All the others leave it out. With Pa to Cm we haven't tested the coupling's effect on the formation energy against measurement, and it can differ much between functionals and between programs.", "The hull is built from a list of measured and predicted phases of these elements, in the same method. Most of those were relaxed by a learned potential and then loosely by DFT, which in a few left the potential's cell as it was.", "In our tests the cohesive energies of 22 transition metals missed by 0.4 eV per atom on average, and a compound carries its elements' errors in proportion.", "In our tests the cohesive energies of Th to Cm missed by up to 1 eV per atom.", "The states at the Fermi level are averaged over about 0.1 eV.", "A label such as Ag1 counts that element's sites, in the structure's order.", "The formation energy is relative to fcc Ag, α-Np and orthorhombic S₈.", "Our list of phases has no other structure of this formula, so none was compared.", "A partly filled 5f shell has several states in r²SCAN, and a calculation can end in one that is up to 0.1 eV per atom above the lowest, with another gap and another ranking of the magnetic orders.", "The moments on neptunium are the spins alone, without the orbital moment, which opposes the spin and is usually as large or larger. The real moments on neptunium, and their order, may be quite different, or they may vanish.", "Neptunium has no stable isotope, so this crystal is radioactive.", "r²SCAN can give a metal moments that are too large, or that the real one lacks, and can choose the wrong order."], "caution": "Some of these results are doubtful; see the notes after them.", "values": {"formation_energy_eV_per_atom": -0.558, "energy_above_hull_meV_per_atom": 48, "cohesive_energy_eV_per_atom": 3.6, "band_gap_eV": 0.0, "states_at_fermi_level_per_eV_per_atom": 0.26, "unenhanced_sommerfeld_coefficient_mJ_per_K2_per_mol_of_atoms": 0.61, "density_g_per_cm3": 6.65, "volume_Å3_per_atom": 21.26, "magnetic_order": "antiferromagnetic", "kind_of_order_is_decided_in_this_method": false, "net_moment_μB_per_formula_unit": 0.0, "formation_energy_with_spin_orbit_eV_per_atom": -0.552, "band_gap_with_spin_orbit_eV": 0.0, "states_at_fermi_level_with_spin_orbit_per_eV_per_atom": 0.27, "dimensions_of_bonding": 3, "is_polar": false, "nearest_neighbours_Å": {"Ag–S": 2.35, "Np–S": 2.66}, "neighbours": {"Ag1": "2 S at 2.35 Å (180° apart) and 2 Ag at 3.04 Å", "Ag2": "5 S at 2.59 to 2.91 Å and 1 Ag at 3.04 Å", "Ag3": "5 S at 2.58 to 2.84 Å [AgS₅ square pyramid]", "Np": "6 S (2 at 2.66, 2 at 2.68 and 2 at 2.75 Å) [NpS₆ octahedron]", "S1": "4 Ag (2 at 2.63 and 2 at 2.65 Å) and 2 Np at 2.66 Å", "S2": "5 Ag (1 at 2.35 and 4 at 2.67 to 2.91 Å) and 1 Np at 2.68 Å", "S3": "4 Ag (1 at 2.58, 1 at 2.59 and 2 at 2.69 Å) and 1 Np at 2.75 Å"}, "shortest_distances_of_other_pairs_Å": {"Ag–Np": 3.75}, "lowest_mixture_of_other_formulas": [{"formula": "Ag2S", "space_group": "Cmcm", "share_of_atoms": 0.682, "formation_energy_eV_per_atom": -0.125, "structure_is_from": "the Materials Project"}, {"formula": "NpS3", "space_group": "P2_1/m", "share_of_atoms": 0.227, "formation_energy_eV_per_atom": -1.451, "structure_is_by_analogy": true}, {"formula": "Np3S5", "space_group": "Pnma", "share_of_atoms": 0.091, "formation_energy_eV_per_atom": -2.105, "structure_is_from": "the Materials Project"}], "energy_above_that_mixture_meV_per_atom": 48}, "structure": {"cell": {"a": 12.097, "b": 5.33, "c": 8.527, "beta": 121.72}, "sites": [["Ag", "2a", 0, 0, 0], ["Ag", "4i", 0.2918, 0, 0.1649], ["Ag", "4i", 0.3691, 0, 0.6694], ["Np", "2c", 0, 0, 0.5], ["S", "2d", 0, 0.5, 0.5], ["S", "4i", 0.1298, 0, 0.3241], ["S", "4i", 0.2358, 0, 0.8269]], "relaxed_in": "r²SCAN", "before_relaxation": {"source": "a calculated one from the Alexandria database", "space_group": "C2/m", "cell": {"a": 12.343, "b": 5.314, "c": 7.577, "beta": 110.15}, "sites": [["Ag", "2a", 0, 0, 0], ["Ag", "4i", 0.3356, 0, 0.1732], ["Ag", "4i", 0.3485, 0, 0.6727], ["Np", "2c", 0, 0, 0.5], ["S", "2d", 0, 0.5, 0.5], ["S", "4i", 0.1457, 0, 0.3079], ["S", "4i", 0.1864, 0, 0.8187]]}}, "notes_on_the_results": {"notes": ["DFT reaches this structure both by itself and after a learned potential has taken the relaxation's first steps. No distortion of lower symmetry was looked for, except any that an order of spins or orbitals brings, so the crystal may be unstable against one.", "The crystal's relaxation moved far from the starting structure.", "Through its 2 S, Ag1 shares corners with 8 Ag (Ag–S–Ag 69 to 155°) and 2 Np. Through its 5 S, Ag2 shares edges with 5 Ag and 2 Np, and corners with 6 Ag (Ag–S–Ag 69 to 180°) and 2 Np. Through its 5 S, Ag3 shares edges with 5 Ag and 3 Np, and corners with 8 Ag (Ag–S–Ag 85 to 180°). Through its 6 S, Np shares edges with 10 Ag, and corners with 6 Ag and 2 Np (Np–S–Np 180°).", "The magnetic order is undecided, since the lowest states are too close to rank with confidence.", "Its Fermi level lies about 0.6 eV below a gap of about 0.3 eV, with 2 holes between them for every 22 atoms. r²SCAN puts the filled 5f levels of neptunium too high and the empty ones too low, which can close a gap."]}, "run_times": {"relaxation_and_ground_state": ["The learned potential PET-OMat, first guess at the structure, which DFT may not use (11 atoms): 12 s on 4 vCPUs (AMD EPYC).", "r²SCAN single point, 3 runs (11 atoms): from 13 s (192 k-points, light settings) to 29 s (45 k-points, spin-polarised) on 4 vCPUs (AMD EPYC), summing to 66 s.", "r²SCAN single point, 15 runs (spin-polarised): from 13 s (11 atoms, 192 k-points, light settings) to 4.0 min (22 atoms, 210 k-points) on 16 vCPUs (AMD EPYC), summing to 13 min.", "r²SCAN relaxation, 6 runs (spin-polarised): from 31 s (11 atoms, 72 k-points, 4 steps) to 7.8 min (22 atoms, 108 k-points, 21 steps) on 16 vCPUs (AMD EPYC), summing to 15 min.", "r²SCAN single point with band energies (22 atoms, 210 k-points, bands at 244 k-points, spin-polarised): 4.0 min on 16 vCPUs (AMD EPYC).", "r²SCAN single point with density of states (22 atoms, 60 k-points, 480-point k-mesh for the density of states, spin-polarised): 4.0 min on 16 vCPUs (AMD EPYC).", "r²SCAN+SOC single point with density of states (22 atoms, 60 k-points, 480-point k-mesh for the density of states): 22 min on 16 vCPUs (AMD EPYC).", "Together these used 15 vCPU-hours."]}}